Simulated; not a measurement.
{"formula": "Cu2AlGeS4", "space_group": "I-42m", "property": "electric field gradients and quadrupole couplings", "method": {"name": "r²SCAN", "program": "dft", "known_error": "In our tests on 74 crystals, 83 quadrupole couplings of various elements lay typically 10% from the measured ones, and within 25% four times in five, though small ones can be far off."}, "notes": ["The gradients are for atoms at rest. Vzz is the tensor's principal value of largest size. A coupling is the size of eQVzz/h, for the isotope's tabulated quadrupole moment Q (Stone, IAEA, INDC(NDS)-0833, 2021)."], "caution": "Some of these results are doubtful; see the notes after them.", "values": {"sites": {"Cu": {"Vzz_1e21_V_per_m2": -1.26, "asymmetry": 0.0, "Vzz_axis": "along c", "isotope": "63Cu", "quadrupole_coupling_size_MHz": 6.72, "highest_NQR_line_MHz": 3.36}, "Al": {"Vzz_1e21_V_per_m2": -0.4, "asymmetry": 0.0, "isotope": "27Al", "quadrupole_coupling_size_MHz": 1.4, "highest_NQR_line_MHz": 0.42}, "Ge": {"Vzz_1e21_V_per_m2": 2.62, "asymmetry": 0.0, "isotope": "73Ge", "quadrupole_coupling_size_MHz": 12.4, "highest_NQR_line_MHz": 2.07}, "S": {"Vzz_1e21_V_per_m2": 7.47, "asymmetry": 0.58, "isotope": "33S", "quadrupole_coupling_size_MHz": 12.5, "highest_NQR_line_MHz": 6.62}}}, "structure": {"cell": {"a": 5.405, "c": 10.571}, "sites": [["Cu", "4d", 0, 0.5, 0.25], ["Al", "2a", 0, 0, 0], ["Ge", "2b", 0, 0, 0.5], ["S", "8i", 0.235, 0.235, 0.1303]], "relaxed_in": "r²SCAN", "starting_structure": "a calculated one from the Alexandria database"}, "ground_state": {"method": "r²SCAN", "program": "dft", "energy_above_hull_meV_per_atom": 105, "magnetic_order": "none"}, "notes_on_the_results": {"notes": ["By Löwdin's projections, Cu's d orbitals hold 9.78 electrons, and dxy + dx²−y² − (dxz + dyz)/2 − dz² is −0.03, with z along the axis of Vzz. These counts move charge from anions to cations, so they compare only between sites with like neighbours, and to about 0.03 electron. A positive imbalance makes Vzz more positive, but uneven p orbitals, which aren't counted, often outweigh it.", "At Al, Ge and S, a coarser mesh of k-points may change the gradient by up to a quarter, or by 0.04 × 10²¹ V/m² where it is small."]}, "run_times": {"this_property": ["r²SCAN single point with electric field gradients (8 atoms, 15×15×15 k-mesh): 30 s on 16 vCPUs (AMD EPYC).", "r²SCAN single point with electric field gradients (8 atoms, 1,152 k-points): 27 s on 4 vCPUs (AMD EPYC).", "r²SCAN single point (8 atoms, 600 k-points): 22 s on 4 vCPUs (AMD EPYC).", "Together these used 11 vCPU-minutes."]}}